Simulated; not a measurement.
{"material": "amorphous SrTiO₃", "defect": "Ga in place of Ti", "method": "These results are calculated by density functional theory, in the hybrid HSE06 unless a key names another functional. The film is modelled by 6 periodic cells, with no surface, which were chosen from 8 for a low energy and a wide gap. First the learned potential PET-MAD-S 1.6 quenched them from the melt at about 60 K/ps, with springs to keep hot anions from pairing. r²SCAN then aged each by keeping whichever of over 100 local disturbances lowered it, and r²SCAN+rVV10 relaxed it to zero stress. Plain r²SCAN then relaxed its atoms once more. Each site is a random Ti atom of a cell. The film only relaxes about the defect, and isn't melted or annealed with it, so an impurity that was there during growth may be bonded otherwise. Our plane-wave PAW DFT code relaxed each charge at fixed volume and spin, first in r²SCAN (500 eV) from distorted starts and from the neighbouring charges' structures, and then in HSE06 (450 eV) from the best of those, at Γ. Spin–orbit coupling and zero-point motion are left out. Charged cells have Kumagai and Oba's correction, and vertical levels that of Gake et al., both in our own code, with the film's dielectric constants from perturbation theory in r²SCAN, at Γ in one to three of its cells.", "known_error": "In our tests, mostly on vacancies, H and main-group guests in oxides and nitrides, a site's thermodynamic level in HSE06 moved by 0.05 eV in VASP at the same structures (root mean square), by 0.2 in a cell four times as large, and by 0.2 with 60% more starts, which moved a mean of six sites by 0.1. Most hardly moved, and a few by 1 eV or more. Those starts moved HSE06's vertical levels by 0.4 eV, and formation energies in both HSE06 and r²SCAN by 0.2, apart from two sites in Si₃N₄. Where we compared them, HSE06's gaps of such cells lay from about 1.5 eV under measured ones (SiO₂ and AlN) to about 1 over (Nb₂O₅), so whether a level near an edge is in a real film's gap isn't settled.", "check_against_measurements": "In HSE06, eleven vertical levels in amorphous oxides were 0.9 eV from measured absorption, photoemission and detrapping energies (root mean square), which misses our bar of 0.6, though an absorption also has the attraction that these leave out. The error in a change was 1.2 eV, against 2.1 for predicting none. HSE06's thermodynamic levels in two silicate glasses failed against redox potentials in melts: under 80% of pairs were in order, and changes were worse than predicting none. A melt compensates each charge and these cells don't, and the errors follow the defect's charge, by about 1 eV for each unit.", "definitions": "A level is the Fermi level at which two relaxed charges are equal in energy, whatever barrier lies between them. A vertical level keeps the atoms of its first charge, and has no attraction between electron and hole. Each method's edges are its own highest filled and lowest empty levels of the same cell with nothing added. They can be tail states, and they and the film's own traps can lie on the miscoordinated atoms that a fast quench leaves. U is the level at which a charge gains an electron less that at which it loses one. It is given only at sites where every carrier is on or beside the defect, and the spin on the Ga changes in both steps with no bond between anions made or broken, so its mean needn't be the difference of the mean levels. A carrier counts as spread if under about half of it lies in a sphere of 15 atoms' volume. So small a cell can't hold a shallow, hydrogen-like state. A state with no unpaired electron is spin-restricted. Each method has its own state of each charge, which is the lowest that it found, except that one with a spread carrier has to be 0.7 eV lower to count, and one with a carrier trapped elsewhere 0.5 eV. Charges that weren't tried can be lower, as the film itself can trap further carriers. A bond is any contact within 0.45 Å of the covalent radii's sum that no third atom bridges at over 80°. Formation energies have the Fermi level at the method's own valence edge, and exchange atoms with α-Ga and ω-Ti. They leave out what the glass itself gained, where undoing the defect shows a gain. If the Ga held all the change, its formal valence would be the charge plus 4. An atom's spin or share is that in its Voronoi cell.", "charges_tried": ["0", "−1", "−2", "−3"], "site": "5 of 6", "place_angstrom": [1.34, 9.54, 3.39], "bonds_of_the_Ti_that_was_there_in_r2scan": "O at 1.72, O at 1.93, O at 1.98, O at 2.01, O at 2.02 Å", "the_host_cells_atoms_by_number_of_bonds_in_r2scan": {"O": {"3": 14, "4": 40, "5": 9}, "Sr": {"4": 1, "6": 6, "7": 7, "8": 6, "9": 1}, "Ti": {"4": 6, "5": 13, "6": 2}}, "structure_before_relaxing_made_from_the_r2scan_host": {"lattice_angstrom": [[11.443, -0.013, 0.258], [-0.013, 11.755, 0.072], [0.257, 0.072, 11.609]], "positions_angstrom": {"O1": [4.34, 10.7, 6.06], "O2": [10.45, 4.38, 7.24], "O3": [7.35, 6.31, 5.52], "O4": [7.65, 3.07, 11.07], "O5": [8.43, 11.63, 3.08], "O6": [7.94, 4.73, 8.48], "O7": [0.7, 8.06, 2.17], "O8": [5.87, 0.9, 9.44], "O9": [1.6, 5.86, 6.23], "O10": [5.64, 9.7, 1.68], "O11": [1.73, 10.76, 7.33], "O12": [8.86, 8.79, 3.14], "O13": [4.1, 3.38, 1.82], "O14": [6.1, 6.74, 1.42], "O15": [4.25, 10.27, 8.9], "O16": [2.01, 8.02, 4.52], "O17": [1.62, 9.99, 0.01], "O18": [11.07, 3.3, 2.22], "O19": [4.12, 8.38, 11.64], "O20": [3.61, 1.68, 7.8], "O21": [8.29, 1.1, 8.62], "O22": [6.29, 0.63, 0.4], "O23": [1.92, 2.21, 3.44], "O24": [10.92, 5.05, 10.88], "O25": [8.32, 4.06, 1.99], "O26": [9.1, 7.48, 9.55], "O27": [6.93, 8.7, 7.88], "O28": [6.78, 1.25, 5.83], "O29": [1.42, 7.29, 11.26], "O30": [10.83, 2.08, 9.35], "O31": [1.5, 4.2, 8.92], "O32": [3.28, 1.31, 10.6], "O33": [2.77, 9.96, 2.52], "O34": [6.41, 3.87, 4.33], "O35": [11.38, 11.18, 10.35], "O36": [10.83, 11.77, 7.63], "O37": [3.12, 6.99, 1.96], "O38": [9.72, 2.62, 4.62], "O39": [10.05, 9.52, 0.48], "O40": [3.29, 8.16, 7.22], "O41": [9.75, 6.94, 1.4], "O42": [9.05, 0.6, 10.99], "O43": [6.82, 9.38, 10.59], "O44": [9.16, 10.25, 9.05], "O45": [3.76, 3.14, 5.32], "O46": [4.75, 3.79, 9.49], "O47": [4.45, 5.95, 5.08], "O48": [1.23, 6.91, 8.7], "O49": [-0.01, 8.61, 6.85], "O50": [5.95, 3.65, 6.85], "O51": [1.03, 10.86, 4.77], "O52": [1.07, 2.55, 6.78], "O53": [9.89, 10.51, 5.44], "O54": [0.07, 0.87, 0.72], "O55": [2.14, 4.75, 11.5], "O56": [11.34, 10.33, 2.57], "O57": [6.95, 10.01, 5.02], "O58": [4.85, 1.55, 3.76], "O59": [4.7, 8.03, 3.62], "O60": [6.16, 5.99, 10.2], "O61": [2.41, 4.99, 3.53], "O62": [5.42, 6.05, 7.55], "O63": [10.15, 5.37, 3.9], "Sr64": [5.04, 10.84, 3.7], "Sr65": [5.62, 8.16, 5.9], "Sr66": [10.92, 0.76, 3.5], "Sr67": [7.92, 6.43, 3.09], "Sr68": [4.25, 5.22, 0.27], "Sr69": [1.53, 0.77, 8.87], "Sr70": [3.31, 4.34, 7.3], "Sr71": [9.17, 6.46, 7.28], "Sr72": [0.46, 4.13, 4.95], "Sr73": [6.42, 2.5, 1.97], "Sr74": [8.48, 2.77, 6.85], "Sr75": [2.6, 0.95, 5.59], "Sr76": [4.97, 7.93, 9.34], "Sr77": [6.53, 11.28, 7.51], "Sr78": [7.78, 10.48, 0.9], "Sr79": [8.44, 5.74, 11.17], "Sr80": [11.22, 8.72, 9.87], "Sr81": [4.69, 10.92, 11.26], "Sr82": [1.95, 2.4, 0.84], "Sr83": [0.48, 5.67, 1.74], "Sr84": [10.16, 2.73, 11.69], "Ti85": [7.4, 1.41, 10.54], "Ti86": [1.54, 7.42, 6.98], "Ti87": [4.41, 1.97, 9.35], "Ti88": [3.33, 3.31, 3.5], "Ti89": [9.64, 3.79, 3.23], "Ti90": [9.81, 0.26, 9.21], "Ti91": [7.98, 8.91, 9.33], "Ti92": [11.54, 3.4, 8.27], "Ti93": [11.37, 10.42, 6.56], "Ti94": [3.36, 10.01, 7.39], "Ti95": [6.2, 4.89, 8.77], "Ti96": [5.63, 2.43, 5.22], "Ti97": [8.51, 10.29, 4.24], "Ti98": [2.12, 8.31, 0.69], "Ti99": [4.94, 8.05, 1.75], "Ti100": [3.2, 6.8, 3.87], "Ti101": [0.03, 10.91, 0.3], "Ti102": [1.11, 5.52, 10.19], "Ti103": [10.31, 8.51, 1.99], "Ti104": [5.98, 5.17, 5.72], "Ga105": [1.34, 9.54, 3.39]}}, "gap_in_hse06_ev": 4.97, "gap_in_r2scan_ev": 3.64, "levels": [{"charges": "0/−1", "above_valence_edge_in_hse06_ev": 1.15, "below_conduction_edge_in_hse06_ev": 3.82, "above_valence_edge_in_r2scan_ev": 0.56, "notes_on_hse06": ["Here the spin changes on the atoms beside the Ga, and hardly on the Ga itself."]}, {"charges": "−1/−2", "above_valence_edge_in_hse06_ev": 4.21, "below_conduction_edge_in_hse06_ev": 0.75, "above_valence_edge_in_r2scan_ev": 3.71, "notes_on_hse06": ["Here a carrier lies mainly on the film's atoms beyond the defect's first neighbours at charge −2, in a trap that the film has anyway or that the defect made."]}, {"charges": "−2/−3", "above_valence_edge_in_hse06_ev": 4.35, "below_conduction_edge_in_hse06_ev": 0.61, "above_valence_edge_in_r2scan_ev": 3.34, "notes_on_hse06": ["Here a carrier lies mainly on the film's atoms beyond the defect's first neighbours at charge −2, in a trap that the film has anyway or that the defect made."]}], "vertical_levels": [{"from_charge": "0", "to_charge": "−1", "above_valence_edge_in_hse06_ev": 2.96, "below_conduction_edge_in_hse06_ev": 2.01}, {"from_charge": "−3", "to_charge": "−2", "above_valence_edge_in_hse06_ev": 1.96, "below_conduction_edge_in_hse06_ev": 3.0}], "states_in_hse06": [{"charge": "0", "unpaired_electrons": 1, "carriers": "on or beside the defect", "lowest_of_the_charges_tried_at_fermi_levels": "below 1.15 eV", "formation_energy_in_r2scan_ev": 5.87, "bonds_of_the_added_Ga": "O at 1.90, O at 1.92, O at 1.97, O at 1.98, O at 2.01 Å", "atoms_with_most_spin": [{"atom": "O33", "spin": 0.83, "from_the_added_atom_angstrom": 1.9, "bonds": "Ga at 1.92, Ti at 2.23, Ti at 2.70 Å"}, {"atom": "O17", "spin": 0.12, "from_the_added_atom_angstrom": 3.3, "bonds": "Ti at 1.86, Ti at 1.89, Sr at 2.94 Å"}], "unpaired_electrons_tried_in_either_method": [1], "starts": {"HSE06": 4, "r²SCAN": 12}, "largest_force_ev_per_angstrom": 0.023, "relaxed_positions_of_atoms_that_moved_over_0.15_angstrom": {"O5": [8.21, 11.45, 3.15], "O12": [8.92, 8.65, 3.24], "O14": [6.02, 6.83, 1.57], "O17": [1.66, 10.03, 0.2], "O33": [2.76, 9.75, 2.31], "O57": [7.15, 9.9, 5.21], "O59": [4.54, 8.17, 3.68], "Sr64": [5.56, 11.09, 3.83], "Sr68": [4.2, 5.36, 0.34], "Sr73": [6.35, 2.6, 1.84], "Ti97": [8.63, 10.18, 4.29], "Ga105": [1.21, 9.46, 3.42]}}, {"charge": "−1", "unpaired_electrons": 0, "lowest_of_the_charges_tried_at_fermi_levels": "above 1.15 eV and below 4.21 eV", "formation_energy_in_r2scan_ev": 6.44, "correction_included_in_hse06_ev": 0.11, "bonds_of_the_added_Ga": "O at 1.82, O at 1.86, O at 1.87, O at 1.93 Å", "other_minima": [{"uncorrected_energy_over_this_in_hse06_ev": 0.17, "unpaired_electrons": 0}], "unpaired_electrons_tried_in_either_method": [0], "starts": {"HSE06": 3, "r²SCAN": 10}, "largest_force_ev_per_angstrom": 0.014, "relaxed_positions_of_atoms_that_moved_over_0.15_angstrom": {"O1": [4.42, 10.74, 6.2], "O5": [7.91, 11.53, 3.25], "O7": [0.43, 8.32, 2.27], "O10": [5.52, 9.86, 1.86], "O12": [8.65, 8.77, 3.01], "O14": [5.81, 6.94, 1.68], "O15": [3.9, 10.28, 9.09], "O16": [1.89, 7.8, 4.67], "O17": [1.25, 10.01, -0.09], "O19": [3.96, 8.44, 11.74], "O20": [3.52, 1.62, 7.94], "O21": [8.36, 1.25, 8.58], "O27": [6.64, 8.75, 8.06], "O29": [1.3, 7.32, 11.38], "O30": [10.98, 1.95, 9.25], "O32": [3.46, 1.31, 10.73], "O33": [2.72, 9.62, 2.22], "O35": [11.16, 11.0, 10.07], "O36": [10.72, 11.66, 7.42], "O37": [2.93, 6.94, 2.13], "O38": [9.78, 2.53, 4.51], "O39": [9.8, 9.3, 0.22], "O44": [8.78, 10.39, 8.82], "O51": [1.12, 10.7, 4.64], "O53": [10.04, 10.44, 5.2], "O54": [0.23, 0.92, 0.19], "O56": [10.53, 10.68, 2.11], "O57": [7.13, 9.86, 5.27], "O58": [4.94, 1.71, 3.63], "O59": [4.47, 8.13, 3.82], "O61": [2.45, 4.86, 3.64], "Sr64": [5.5, 11.12, 3.93], "Sr66": [11.09, 0.69, 3.51], "Sr68": [4.17, 5.46, 0.48], "Sr69": [1.66, 0.51, 9.24], "Sr73": [6.39, 2.58, 1.8], "Sr76": [4.82, 7.94, 9.46], "Sr77": [6.7, 11.29, 7.49], "Sr84": [10.24, 2.75, 11.54], "Ti90": [9.83, 0.2, 9.02], "Ti93": [11.42, 10.33, 6.45], "Ti98": [1.97, 8.54, 0.75], "Ti99": [4.67, 8.29, 1.97], "Ti101": [-0.33, 10.97, 0.13], "Ti103": [10.1, 8.53, 1.84], "Ga105": [1.53, 9.25, 3.55]}}, {"charge": "−2", "unpaired_electrons": 1, "carriers": "some trapped elsewhere in the film", "lowest_of_the_charges_tried_at_fermi_levels": "above 4.21 eV and below 4.35 eV", "formation_energy_in_r2scan_ev": 10.15, "correction_included_in_hse06_ev": 0.4, "bonds_of_the_added_Ga": "O at 1.83, O at 1.83, O at 1.88, O at 1.93 Å", "atoms_with_most_spin": [{"atom": "Ti93", "spin": 0.87, "from_the_added_atom_angstrom": 3.3, "bonds": "O at 1.89, O at 1.99, O at 2.00, O at 2.08, O at 2.15 Å"}], "other_minima": [{"uncorrected_energy_over_this_in_hse06_ev": 0.9, "unpaired_electrons": 1, "carriers": "on or beside the defect"}, {"uncorrected_energy_over_this_in_hse06_ev": 0.95, "unpaired_electrons": 1, "carriers": "on or beside the defect"}], "unpaired_electrons_tried_in_either_method": [1], "starts": {"HSE06": 3, "r²SCAN": 19}, "largest_force_ev_per_angstrom": 0.027, "relaxed_positions_of_atoms_that_moved_over_0.15_angstrom": {"O5": [7.77, 11.57, 3.19], "O7": [0.4, 8.36, 2.23], "O9": [1.61, 5.75, 6.34], "O10": [5.49, 9.84, 1.79], "O12": [8.64, 8.82, 2.97], "O14": [5.82, 6.92, 1.62], "O15": [4.02, 10.27, 9.04], "O16": [1.91, 7.75, 4.6], "O17": [1.2, 10.02, -0.14], "O19": [3.94, 8.45, 11.68], "O20": [3.52, 1.63, 7.93], "O21": [8.31, 1.28, 8.6], "O23": [1.97, 2.07, 3.39], "O26": [9.06, 7.55, 9.42], "O27": [6.68, 8.7, 8.02], "O29": [1.27, 7.33, 11.39], "O32": [3.43, 1.32, 10.72], "O33": [2.72, 9.6, 2.19], "O35": [11.13, 11.03, 10.0], "O36": [10.63, 11.84, 7.4], "O37": [2.95, 6.91, 2.08], "O38": [9.78, 2.55, 4.49], "O39": [9.79, 9.29, 0.16], "O44": [8.75, 10.42, 8.76], "O48": [1.44, 6.91, 8.77], "O49": [0.06, 8.44, 6.86], "O51": [1.12, 10.68, 4.59], "O53": [9.93, 10.63, 5.09], "O54": [0.23, 0.94, 0.09], "O56": [10.45, 10.75, 2.02], "O57": [7.06, 9.87, 5.24], "O58": [4.9, 1.68, 3.66], "O59": [4.49, 8.11, 3.76], "O61": [2.46, 4.84, 3.62], "Sr64": [5.39, 11.07, 3.88], "Sr66": [11.04, 0.64, 3.54], "Sr68": [4.2, 5.4, 0.45], "Sr69": [1.6, 0.62, 9.2], "Sr76": [4.83, 7.93, 9.43], "Sr79": [8.52, 5.81, 11.06], "Sr83": [0.47, 5.83, 1.78], "Sr84": [10.23, 2.77, 11.53], "Ti88": [3.37, 3.16, 3.49], "Ti90": [9.81, 0.23, 8.94], "Ti98": [1.95, 8.57, 0.71], "Ti99": [4.66, 8.27, 1.91], "Ti101": [-0.39, 11.02, 0.05], "Ti103": [10.08, 8.57, 1.8], "Ga105": [1.52, 9.24, 3.53]}}, {"charge": "−3", "unpaired_electrons": 0, "carriers": "on or beside the defect", "lowest_of_the_charges_tried_at_fermi_levels": "above 4.35 eV", "formation_energy_in_r2scan_ev": 13.49, "correction_included_in_hse06_ev": 0.92, "bonds_of_the_added_Ga": "O at 1.96, O at 2.11, O at 2.12, Ti at 3.09 Å", "other_minima": [{"uncorrected_energy_over_this_in_hse06_ev": 0.31, "unpaired_electrons": 2, "carriers": "some trapped elsewhere in the film"}], "unpaired_electrons_tried_in_either_method": [0, 2], "starts": {"HSE06": 2, "r²SCAN": 21}, "largest_force_ev_per_angstrom": 0.011, "relaxed_positions_of_atoms_that_moved_over_0.15_angstrom": {"O2": [10.46, 4.1, 7.2], "O4": [7.83, 2.98, 11.09], "O5": [7.87, 11.54, 3.21], "O6": [7.93, 4.8, 8.62], "O7": [0.33, 8.3, 2.19], "O8": [5.92, 0.73, 9.5], "O9": [1.58, 5.42, 6.41], "O10": [5.4, 9.93, 1.83], "O11": [1.53, 10.9, 6.98], "O12": [8.57, 8.77, 2.93], "O13": [4.21, 3.52, 1.75], "O14": [5.72, 7.02, 1.69], "O15": [3.56, 10.27, 8.96], "O16": [1.84, 7.52, 4.72], "O17": [1.09, 10.0, -0.13], "O18": [10.99, 3.26, 2.07], "O19": [3.87, 8.49, 11.7], "O20": [3.65, 1.56, 7.93], "O21": [8.27, 1.27, 8.7], "O23": [2.16, 2.2, 3.24], "O24": [10.92, 5.23, 10.63], "O25": [8.23, 4.24, 1.95], "O26": [8.89, 7.54, 9.36], "O27": [6.36, 8.81, 8.11], "O29": [1.26, 7.28, 11.37], "O30": [10.95, 1.91, 9.22], "O31": [1.5, 3.99, 9.13], "O32": [3.42, 1.26, 10.71], "O33": [2.6, 9.56, 2.23], "O35": [11.12, 10.91, 9.86], "O36": [10.31, 11.89, 7.31], "O37": [2.9, 6.95, 2.1], "O38": [9.49, 2.59, 4.35], "O39": [9.74, 9.17, 0.07], "O40": [3.2, 8.25, 7.05], "O41": [9.57, 6.83, 1.42], "O42": [9.17, 0.46, 10.99], "O43": [6.75, 9.34, 10.77], "O44": [8.59, 10.39, 8.79], "O46": [4.92, 3.65, 9.47], "O47": [4.58, 5.96, 5.01], "O48": [1.96, 6.68, 8.84], "O49": [-0.02, 7.72, 7.15], "O50": [6.13, 3.63, 6.81], "O51": [0.48, 12.47, 4.91], "O52": [1.3, 2.54, 6.83], "O53": [10.05, 10.52, 4.95], "O54": [0.15, 0.89, 0.14], "O56": [10.3, 10.65, 1.9], "O57": [7.12, 9.86, 5.26], "O58": [4.97, 1.72, 3.64], "O59": [4.39, 8.23, 3.81], "O61": [2.47, 4.87, 3.6], "Sr64": [5.46, 11.12, 3.91], "Sr66": [10.68, 0.82, 3.11], "Sr67": [7.69, 6.44, 3.06], "Sr68": [4.17, 5.53, 0.48], "Sr69": [1.65, 0.5, 9.14], "Sr70": [3.32, 4.14, 7.45], "Sr71": [9.36, 6.3, 7.26], "Sr72": [0.51, 3.85, 4.89], "Sr73": [6.46, 2.57, 1.84], "Sr74": [8.56, 2.63, 6.76], "Sr75": [2.75, 1.03, 5.57], "Sr76": [4.41, 7.83, 9.32], "Sr79": [8.51, 5.82, 11.06], "Sr80": [11.25, 8.42, 9.81], "Sr83": [0.52, 5.84, 1.86], "Sr84": [10.3, 2.81, 11.4], "Ti85": [7.54, 1.33, 10.55], "Ti86": [1.6, 7.07, 6.95], "Ti87": [4.52, 1.86, 9.41], "Ti88": [3.5, 3.3, 3.43], "Ti89": [9.6, 3.86, 3.1], "Ti90": [9.72, 0.13, 8.97], "Ti91": [7.68, 8.91, 9.34], "Ti92": [11.67, 3.27, 8.26], "Ti93": [11.4, 11.11, 6.07], "Ti94": [3.13, 10.04, 7.27], "Ti96": [5.73, 2.54, 5.17], "Ti98": [1.86, 8.6, 0.78], "Ti99": [4.54, 8.37, 1.96], "Ti101": [-0.52, 10.97, -0.04], "Ti103": [10.05, 8.5, 1.74], "Ga105": [1.36, 9.32, 3.73]}}]}